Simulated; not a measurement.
{"formula": "Sc4SbPSe2", "space_group": "P2/m", "property": "Mössbauer parameters", "of": {"nucleus": "121Sb"}, "method": {"name": "r²SCAN", "program": "dft", "known_error": "In our tests its isomer shifts missed 16 measured ones by 0.5 mm/s on average, and its quadrupole couplings missed 83 measured ones of various elements, three of them Sb's, by 10% in the median."}, "notes": ["The parameters are for atoms at rest. Velocities are for the γ ray of 37.13 keV. The coupling is eQVzz, for the ground level's tabulated quadrupole moment Q of −543 mb (Stone, IAEA, INDC(NDS)-0833, 2021).", "The isomer shift is against InSb, from the density at the nucleus by a straight line that is fitted to the measured shifts of 16 sites. In our tests that line put InSb itself at +0.47 mm/s, and not at zero. How well it ranks similar crystals hasn't been tested.", "Spin–orbit coupling is left out, which can move the gradients at and beside Sb. In our tests it moved some heavy elements' by next to nothing, and Bi's in Bi₂Se₃ by over half."], "values": {"sites": {"Sb": {"isomer_shift_mm_per_s": 1.48, "quadrupole_coupling_mm_per_s": -0.64, "Vzz_1e21_V_per_m2": 1.46, "asymmetry": 0.77, "Vzz_axis": "along b"}}}, "structure": {"cell": {"a": 6.779, "b": 3.893, "c": 6.84, "beta": 109.23}, "sites": [["Sc", "2m", 0.2345, 0, 0.7267], ["Sc", "2n", 0.2474, 0.5, 0.2707], ["Sb", "1a", 0, 0, 0], ["P", "1f", 0, 0.5, 0.5], ["Se", "1e", 0.5, 0.5, 0], ["Se", "1g", 0.5, 0, 0.5]], "relaxed_in": "r²SCAN", "starting_structure": "a calculated one from the Alexandria database"}, "ground_state": {"method": "r²SCAN", "program": "dft", "energy_above_hull_meV_per_atom": 58, "magnetic_order": "none"}, "notes_on_the_results": {"notes": ["By Löwdin's projections, Sb's valence shell holds 1.56 s and 4.08 p electrons, of which the p orbital along the axis of Vzz holds 1.34 electrons, and the two across it 1.37 each on average. These counts move charge from anions to cations, so they compare only between sites with like neighbours, and to about 0.03 electron. In our tests an imbalance of under 0.2 electron followed the gradient poorly. In a few test crystals an s electron was worth about −19 mm/s of shift, and a p electron +1."]}, "run_times": {"this_property": ["r²SCAN single point with electric field gradients, 2 runs (8 atoms): 17 s (1,024 k-points) and 27 s (2,448 k-points) on 16 vCPUs (AMD EPYC).", "r²SCAN single point (8 atoms, 540 k-points): 15 s on 16 vCPUs (AMD EPYC).", "Together these used 16 vCPU-minutes."]}}